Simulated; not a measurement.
{"fragment": "Ru(acac)2(CO)2", "formula": "RuC12H14O6", "covered_by": "O*, 12 in the cell, or 7.5 a nm²", "abbreviations": {"acac": "acetylacetonate, C5H7O2"}, "face": "Ru(0001)", "about": "Part of a network of reactions for the thermal atomic layer deposition of Ru on itself. The slab was cut from the crystal at rev-vdW-DF2's lattice (a = 2.711, c = 4.276 Å), and is 6.4 Å thick, with its lowest 50% of atoms held. In rev-vdW-DF2's tests of this slab with Cl, CO and an adatom, a finer k-mesh than the energies' moved an energy of adsorption by up to 0.01 eV (0.5%), a wider cell (where the site was the same) by 0.01 eV (0.6%), and more held layers by 0.07 eV (3.3%), where the percentages are of those energies' mean size.", "method": "Plane-wave PAW DFT in our DFT code. rev-vdW-DF2 made the structures and vibrations, from starts that learned potentials proposed, and r²SCAN+rVV10, optB88-vdW and RPBE are single points on those structures. optB88-vdW is close kin to rev-vdW-DF2, so their agreement shows little. RPBE has no dispersion, so it binds large fragments too weakly, to the slab and to each other. A star marks what is adsorbed. Energies are electronic, with no zero-point energy unless they say so. PET-MAD ran with D3 dispersion. The slab is Ru100, with its lowest 50 atoms held, in a cell of 1.59 nm² by 27.5 Å, with a dipole correction. Its k-mesh is 2×2 shifted for structures and 3×3 shifted for energies, which are extrapolated from a Gaussian smearing of 0.2 eV. Each energy had a search for lower electronic states. rev-vdW-DF2's also tested for a magnet, and the other methods have spin only where it found one. In a bond or a structure the slab's atoms are marked (s) and the layer's (l), and z is from the slab's highest atom under the layer alone. Atoms count as bonded within 1.22 times the sum of their covalent radii plus 0.1 Å, and hollows of different stacking aren't told apart. Wavenumbers are with the slab held still, so by the reduced mass the stretch of a bond to one of its atoms is too low, by up to about half where that atom is much the lighter. The layer is held still too, so the stretch of a heavy atom's bond to one of its light atoms can be several times too low. The layer's copies are spectators, and whatever the equation names is added to them. Every structure has that same count, which stay whole on the slab but are arranged anew, and its energy is taken against the layer alone, as its own search arranged it, which needn't be the lowest way. What is added can squeeze the spectators into the rest of a small cell, which can cost more than on a wide face at this coverage. Only a metal atom that is added, bare or in a complex, may bond to spectators, and not if one of its ligands is their like. Any other bond to one counts as another species, and so as another step. Whether such a layer would form, or last at a process's temperature, isn't tested here.", "the_layer_alone_in_rev-vdW-DF2": {"copies_by_their_bonds": {"O to 3 Ru": 12}}, "known_errors": ["Against 9 binding energies of H, O and small molecules on Ru, Rh and Ir, derived from measurements, the mean absolute error was 0.33 eV (29% of the mean size) in rev-vdW-DF2, 0.49 (43%) in r²SCAN+rVV10, 0.33 (29%) in optB88-vdW and 0.29 (25%) in RPBE. In rev-vdW-DF2, all of them were too strong. RPBE's error is mostly that of NH₃ and two alkanes, which it binds too weakly or not at all. In rev-vdW-DF2, 7 differences between them of over 0.2 eV (0.61 on average) were 25% off, and 100% had the right sign. So rev-vdW-DF2 missed our pass mark (0.2 eV and 25%, with differences under 50% off and 85% right in sign). Trends between faces are barely tested. No measured case had a halogen, a precursor or a large ligand, or was on Mo or a compound.", "In all 26 whole reactions that were checked against tabulated enthalpies (of metal halides, carbonyls and RuO₄), all four methods put the way from the gaseous precursor to the film too far uphill, by a mean 1.6 to 1.9 eV a molecule (47% to 57% of the mean size). Their spread doesn't show this error, and how it's shared among the steps is unknown.", "That check is of clean faces. Among spectators only two values were checked, water's binding among O on Ru and CO's barrier to burning among O on Rh (with 0.44 of a layer, against the measured 0.5), and the mean absolute error was 0.18 eV (20% of the mean size) in rev-vdW-DF2, 0.33 (37%) in r²SCAN+rVV10, 0.18 (21%) in optB88-vdW and 0.27 (30%) in RPBE. These are too few for a pass.", "A lower arrangement may exist. A fragment that is no step's reactant has seldom had such a start.", "Of 161 random states and tops on covered faces, a search twice as long from another seed found one lower by over 0.1 eV for 29 (18%), by 1.12 eV at most, and only a higher one for 25. It found one for 1 of the 2 that had none.", "In 14 random cases with no spin in the narrower cells, VASP's r²SCAN+rVV10 gave the saddles' heights over their two ends within 0.008 eV of this program's on average (1.0% of their mean size), and 0.04 eV at worst."], "search": "The learned potential PET-MAD relaxed 56 starts, and then 48 changes to the lowest. The starts brought the free molecule down onto the layer or into a hole in it, or took its poses from the clean face, so a lower form may lie behind a barrier. Another learned potential relaxed the lowest again. DFT relaxed 5 of the proposed structures.", "reaction": "Ru(acac)2(CO)2(g) → Ru(acac)2(CO)2*", "its_energy_eV": {"covered": {"rev-vdW-DF2": -1.96, "r²SCAN+rVV10": -2.68, "optB88-vdW": -1.96, "RPBE": 1.73, "range": "4.41 eV, 212% of their mean size (0.72 eV without RPBE)", "signs": "differ, but only by RPBE's"}, "clean": {"rev-vdW-DF2": -2.88, "r²SCAN+rVV10": -3.7, "optB88-vdW": -2.76, "RPBE": 0.52}}, "rise_from_the_clean_face_eV": {"rev-vdW-DF2": 0.92, "r²SCAN+rVV10": 1.02, "optB88-vdW": 0.8, "RPBE": 1.2, "range": "0.40 eV, 41% of their mean size (0.22 eV without RPBE)", "signs": "agree"}, "in_rev-vdW-DF2": {"bonded": "Ru to 1 Ru; O to 1 Ru (×3); C to 1 Ru (×2); H to 1 Ru; C to 2 Ru", "bonded_on_the_clean_face": "Ru to 1 Ru; O to 1 Ru (×3); C to 1 Ru (×2); H to 1 Ru; C to 2 Ru", "bonds_to_the_slab_Å": {"Ru1–Ru(s)": [2.9], "O7–Ru(s)": [2.12], "C8–Ru(s)": [2.24], "C10–Ru(s)": [2.51], "H12–Ru(s)": [1.95], "O15–Ru(s)": [2.09], "C32–Ru(s)": [1.94, 2.53], "O33–Ru(s)": [2.26]}, "own_bonds_Å": {"C2–C6": 1.5, "Ru1–O7": 2.13, "C6–O7": 1.34, "C6–C8": 1.44, "C8–C10": 1.44, "C10–C11": 1.5, "C11–H12": 1.15, "Ru1–O15": 2.14, "C10–O15": 1.35, "C16–C20": 1.5, "Ru1–O21": 2.07, "C20–O21": 1.29, "C20–C22": 1.4, "C22–C24": 1.41, "C24–C25": 1.5, "Ru1–O29": 2.04, "C24–O29": 1.28, "Ru1–C30": 1.84, "C30–O31": 1.15, "Ru1–C32": 2.06, "C32–O33": 1.22}, "bader_charge_e": -0.52, "bader_charges_e": {"Ru1": 1.25, "C2": 0.03, "C6": 0.59, "O7": -1.07, "C8": -0.1, "C10": 0.51, "C11": -0.04, "O15": -1.07, "C16": 0.02, "C20": 0.72, "O21": -1.09, "C22": -0.05, "C24": 0.75, "C25": 0.02, "O29": -1.05, "C30": 0.98, "O31": -1.09, "C32": 0.6, "O33": -1.08}, "work_function_eV": {"the_layer_alone": 6.06, "with_it": 4.54}, "wavenumbers_cm-1": "43 46 53 63 69 75 89 97 100 110 119 152 164 170 194 197 213 222 244 253 254 262 272 273 284 290 322 340 370 382 408 419 426 437 441 496 512 518 540 548 560 568 602 619 641 650 679 775 823 856 863 929 938 943 975 985 998 1000 1010 1015 1021 1102 1182 1196 1236 1258 1269 1315 1341 1344 1349 1381 1385 1403 1407 1414 1420 1426 1430 1444 1490 1509 1538 1543 2003 2401 2912 2924 2944 2952 3006 3014 3014 3047 3055 3056 3058 3064 3116", "to_the_nearest_spectators_Å": ["H27–O(l) 2.59", "H14–O(l) 2.63", "H5–O(l) 2.64"], "structure_Å": "Ru1 0.00 0.00 2.77; C2 3.96 0.79 3.14; H3 3.53 0.73 4.15; H4 4.96 0.33 3.14; H5 4.03 1.84 2.85; C6 2.99 0.04 2.27; O7 1.86 0.70 1.99; C8 3.09 -1.39 2.16; H9 4.00 -1.83 2.58; C10 1.98 -2.28 1.98; C11 2.10 -3.70 2.44; H12 1.71 -4.53 1.76; H13 1.40 -3.84 3.29; H14 3.13 -3.97 2.72; O15 0.70 -1.84 1.91; C16 2.10 -1.87 6.09; H17 2.30 -0.98 6.70; H18 3.03 -2.08 5.52; H19 1.87 -2.71 6.74; C20 0.98 -1.58 5.13; O21 1.23 -0.61 4.31; C22 -0.19 -2.33 5.16; H23 -0.24 -3.15 5.87; C24 -1.34 -2.10 4.38; C25 -2.52 -3.02 4.48; H26 -3.45 -2.45 4.37; H27 -2.47 -3.72 3.63; H28 -2.52 -3.59 5.41; O29 -1.50 -1.14 3.55; C30 -0.40 1.57 3.65; O31 -0.60 2.54 4.24; C32 -1.69 0.53 1.71; O33 -2.85 0.66 2.06; Ru(s) -0.72 0.61 0.02; Ru(s) 1.97 0.70 -0.12; Ru(s) 3.30 -1.63 -0.06; Ru(s) 1.97 -4.03 -0.11; Ru(s) 0.61 -1.69 -0.18; Ru(s) -3.44 0.66 -0.12; O(l) -2.06 -3.16 1.13; O(l) 4.62 -5.53 1.22; O(l) 4.62 3.81 1.19"}, "run_times": ["a search for a fragment's layers with the learned potential PET-MAD (137 atoms): 3,325 s on 16 vCPUs (AMD EPYC).", "anneals by molecular dynamics, and relaxations with a learned potential, and not DFT (112 atoms): 113 s on one shared H100.", "relaxations with a learned potential, and not DFT, 2 runs (112 to 145 atoms): 1 to 3 s each on one shared H100.", "rev-vdW-DF2 relaxation of a slab in our DFT code, 9 runs (112 to 145 atoms): 83 to 3,612 s each on 16 vCPUs (AMD EPYC, Intel Xeon).", "rev-vdW-DF2 single point on a slab in our DFT code, with a search for lower electronic states, 3 runs (112 atoms): 66 to 700 s each on 16 vCPUs (AMD EPYC).", "a search for a fragment's poses with the learned potential PET-MAD (133 atoms): 1,183 s on 16 vCPUs (AMD EPYC).", "a search for a fragment's poses among spectators with the learned potential PET-MAD (145 atoms): 1,047 s on 16 vCPUs (Intel Xeon).", "r²SCAN+rVV10 single point on a slab in our DFT code, with a search for lower electronic states, 2 runs (112 to 145 atoms): 411 to 471 s each on 16 vCPUs (AMD EPYC).", "optB88-vdW single point on a slab in our DFT code, with a search for lower electronic states, 2 runs (112 to 145 atoms): 93 to 254 s each on 16 vCPUs (AMD EPYC).", "RPBE single point on a slab in our DFT code, with a search for lower electronic states, 2 runs (112 to 145 atoms): 111 to 115 s each on 16 vCPUs (AMD EPYC).", "a run of our DFT code that needed more memory, 2 runs (145 atoms): 379 to 781 s each on 16 vCPUs (AMD EPYC, Intel Xeon).", "rev-vdW-DF2 single point on a slab in our DFT code, with a search for lower electronic states, 2 runs (145 atoms): 472 to 848 s each on 32 vCPUs (AMD EPYC, Intel Xeon).", "rev-vdW-DF2 force constants of an adsorbate by finite differences in our DFT code, 6 runs (145 atoms): 1,400 to 2,843 s each on 16 vCPUs (AMD EPYC, Intel Xeon)."]}